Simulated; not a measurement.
{"formula": "GdSnGe", "space_group": "Cmcm", "property": "orbital make-up of the electronic states", "method": {"name": "r²SCAN, with Löwdin's projections of the states", "program": "our DFT code", "known_error": "In our tests on 61 crystals, our DFT code and VASP agreed within 0.05 eV on a centre and 1 point on a share nine times in ten, but another choice of orbitals often changes a share by 10 to 60% of itself, and typically moves a centre by 0.1 eV, or by 0.3 for an early metal's d and 0.7 for a metal's p."}, "notes": ["Our DFT code projects the states on free atoms' orbitals, made orthogonal by Löwdin's method, and our own script averages over energy, so counts and shares are approximate.", "A shell's centre is the mean energy of the middle 80% of its filled states, over all its element's atoms, and its marks are the means around their 10% and 90% points. Its count includes its share of the bonds, so a formally empty shell has one too.", "r²SCAN puts Gd's filled 4f states about 3 eV too high, and its empty ones too low.", "Energies are from the Fermi level, and states are counted down to −12 eV, or −17 for Gd 5d, Sn 5s, Sn 5p, Ge 4s and Ge 4p. A shell may have gaps between its marks, so its centre is a mean and needn't be a level. Weight in a distant band can pull a mark far out, and the centre too.", "Densities of states are of both spins, and are converged to about 5%, except beside narrow peaks and in dips. Those at the Fermi level are averaged over about 0.1 eV, so beside a steep edge they take in its tail.", "The rest of the states lies in shells that aren't named, such as most elements' outer s, or in no orbital, as between the atoms. Most metals' empty p shells aren't projected on, so their neighbours' counts and shares take in part of that weight.", "The d shell of Gd is wide enough to take in part of the neighbours' states, so its weight in the filled states and at the Fermi level can be too high.", "These states are calculated without spin–orbit coupling, which would split Gd 4f and Sn 5p.", "The remaining notes are on the crystal's structure and ground state.", "r²SCAN can choose the wrong magnetic order in a metal."], "structure": {"cell": {"a": 4.272, "b": 16.996, "c": 4.035}, "sites": [["Gd", "4c", 0, 0.0964, 0.25], ["Sn", "4c", 0, 0.7433, 0.25], ["Ge", "4c", 0, 0.4517, 0.25]], "relaxed_in": "r²SCAN", "starting_structure": "a calculated one from the Materials Project"}, "values": {"filled_shells": {"Gd 5d": {"electrons_per_atom": 2.2, "centre_eV": -2.19, "lower_mark_eV": -7.7, "upper_mark_eV": -0.4}, "Gd 4f": {"electrons_per_atom": 7.0, "centre_eV": -5.28, "lower_mark_eV": -5.3, "upper_mark_eV": -5.2}, "Sn 5s": {"electrons_per_atom": 1.4, "centre_eV": -7.11, "lower_mark_eV": -9.8, "upper_mark_eV": -2.8}, "Sn 5p": {"electrons_per_atom": 2.6, "centre_eV": -2.58, "lower_mark_eV": -7.5, "upper_mark_eV": -0.5}, "Ge 4s": {"electrons_per_atom": 1.4, "centre_eV": -8.27, "lower_mark_eV": -10.5, "upper_mark_eV": -4.1}, "Ge 4p": {"electrons_per_atom": 2.7, "centre_eV": -2.5, "lower_mark_eV": -6.3, "upper_mark_eV": -0.9}}, "states_at_the_fermi_level_per_eV_per_atom": 0.42, "mean_states_per_eV_per_atom_in_ranges_from_the_fermi_level": {"−1.5 to 0 eV": 0.61, "−0.3 to 0 eV": 0.45, "0 to 0.3 eV": 0.37, "0 to 1.5 eV": 0.39}, "shares_at_the_fermi_level_percent": {"Gd 5d": 41, "Sn 5p": 32, "Ge 4p": 17, "Sn 5s": 3, "Gd 4f": 3, "Ge 4s": 1, "the rest": 2}, "states_at_the_fermi_level_per_eV_per_atom_of_its_element": {"Gd 5d": 0.52, "Gd 4f": 0.036, "Sn 5s": 0.039, "Sn 5p": 0.4, "Ge 4s": 0.016, "Ge 4p": 0.22}}, "ground_state": {"method": "r²SCAN", "program": "our DFT code", "energy_above_hull_meV_per_atom": 0, "magnetic_order": "antiferromagnetic"}, "notes_on_the_results": {"notes": ["Within 1.5 eV of the Fermi level the density of states, per eV and atom and averaged over about 0.1 eV, is highest (0.93) at the upper end of that range. Within 1.5 eV of the Fermi level it is lowest (0.25) at +0.70 eV."]}, "run_times": {"this_property": ["Our DFT code, r²SCAN single point with density of states (6 atoms, 9×9×9 k-mesh, 16×16×16 k-mesh for the density of states, spin-polarised): 3.1 min on 16 vCPUs (Intel Xeon)."]}}